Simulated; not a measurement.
{"formula": "Y2ZrSi2", "space_group": "P4/mbm", "property": "orbital make-up of the electronic states", "method": {"name": "r²SCAN, with Löwdin's projections of the states", "program": "our DFT code", "known_error": "In our tests on 61 crystals, our DFT code and VASP agreed within 0.05 eV on a centre and 1 point on a share nine times in ten, but another choice of orbitals often changes a share by 10 to 60% of itself, and typically moves a centre by 0.1 eV, or by 0.3 for an early metal's d and 0.7 for a metal's p."}, "notes": ["Our DFT code projects the states on free atoms' orbitals, made orthogonal by Löwdin's method, and our own script averages over energy, so counts and shares are approximate.", "A shell's centre is the mean energy of the middle 80% of its filled states, over all its element's atoms, and its marks are the means around their 10% and 90% points. Its count includes its share of the bonds, so a formally empty shell has one too.", "Energies are from the Fermi level, and states are counted down to −17 eV. A shell may have gaps between its marks, so its centre is a mean and needn't be a level. Weight in a distant band can pull a mark far out, and the centre too.", "Densities of states are of both spins, and are converged to about 5%, except beside narrow peaks and in dips. Those at the Fermi level are averaged over about 0.1 eV, so beside a steep edge they take in its tail.", "The rest of the states lies in shells that aren't named, such as most elements' outer s, or in no orbital, as between the atoms. Most metals' empty p shells aren't projected on, so their neighbours' counts and shares take in part of that weight.", "The d shell of Y is wide enough to take in part of the neighbours' states, so its weight in the filled states and at the Fermi level can be too high.", "The remaining notes are on the crystal's structure and ground state.", "r²SCAN can give a metal moments that are too large, or that the real one lacks, and can choose the wrong order."], "values": {"filled_shells": {"Y 4d": {"electrons_per_atom": 2.1, "centre_eV": -1.93, "lower_mark_eV": -6.2, "upper_mark_eV": -0.4}, "Zr 4d": {"electrons_per_atom": 3.0, "centre_eV": -1.28, "lower_mark_eV": -4.0, "upper_mark_eV": -0.2}, "Si 3p": {"electrons_per_atom": 3.1, "centre_eV": -2.48, "lower_mark_eV": -4.9, "upper_mark_eV": -1.0}}, "states_at_the_fermi_level_per_eV_per_atom": 0.49, "mean_states_per_eV_per_atom_in_ranges_from_the_fermi_level": {"−1.5 to 0 eV": 0.75, "−0.3 to 0 eV": 0.61, "0 to 0.3 eV": 0.6, "0 to 1.5 eV": 0.53}, "shares_at_the_fermi_level_percent": {"Y 4d": 44, "Zr 4d": 33, "Si 3p": 11, "the rest": 11}, "states_at_the_fermi_level_per_eV_per_atom_of_its_element": {"Y 4d": 0.54, "Zr 4d": 0.81, "Si 3p": 0.14}}, "structure": {"cell": {"a": 7.293, "c": 4.203}, "sites": [["Y", "4g", 0.1783, 0.6783, 0], ["Zr", "2b", 0, 0, 0.5], ["Si", "4h", 0.3813, 0.8813, 0.5]], "relaxed_in": "r²SCAN", "starting_structure": "a calculated one from the Alexandria database"}, "ground_state": {"method": "r²SCAN", "program": "our DFT code", "energy_above_hull_meV_per_atom": 83, "magnetic_order": "antiferromagnetic"}, "notes_on_the_results": {"notes": ["Within 1.5 eV of the Fermi level the density of states, per eV and atom and averaged over about 0.1 eV, is highest (1.22) at −0.75 eV. It stays above half of that from −0.97 to −0.43 eV. Within 1.5 eV of the Fermi level it is lowest (0.30) at +1.40 eV."]}, "run_times": {"this_property": ["Our DFT code, r²SCAN single point with density of states (20 atoms, 5×5×5 k-mesh, 648-point k-mesh for the density of states, spin-polarised): 42 s on 16 vCPUs (Intel Xeon)."]}}